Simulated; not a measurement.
{"formula": "ZrCrAs", "space_group": "P-62m", "property": "magnetic ordering temperature, exchange couplings and magnons", "method": {"name": "r²SCAN linear response, with a classical Monte Carlo", "program": "The DFT code and UppASD 6.0.2"}, "notes": ["The spins are turned slightly, with all the electrons free to relax, and the energy is mapped on E = −Σ J e·e over pairs of unit vectors, so a positive J favours parallel spins.", "The model leaves out anisotropy, which can hold a collinear order against a small gain.", "The Curie–Weiss temperature is much rougher than an ordering temperature, and can have the wrong sign where couplings compete.", "A coupling's neighbours are the number of such pairs that an atom of its first site has, on average.", "The remaining notes are on the crystal's structure and ground state.", "r²SCAN puts the magnetic metals Cr, Fe and Co too low in energy beside many of their compounds, so one that has been made can seem unstable, most of all where that element is among its competing phases.", "r²SCAN can give a metal moments that are too large, or that the real one lacks, and can choose the wrong order.", "r²SCAN's large moments on Cr made several metals' volumes over 5% too large in our tests."], "caution": "Some of these results are doubtful; see the notes after them.", "structure": {"cell": {"a": 6.783, "c": 3.795}, "sites": [["Zr", "3f", 0.4124, 0, 0], ["Cr", "3g", 0.7536, 0, 0.5], ["As", "1a", 0, 0, 0], ["As", "2d", "1/3", "2/3", 0.5]], "relaxed_in": "r²SCAN", "starting_structure": "a guess, made by putting other elements into a known structure and scaling its cell"}, "values": {"curie_temperature_K": null, "mean_field_temperature_K": null, "curie_weiss_temperature_K": 294, "model_keeps_the_order": false, "magnon_bandwidth_meV": null, "mean_spins_with_what_they_induce_μB": {"Cr": 2.51}, "chief_couplings": [{"pair": "Cr–Cr", "distance_Å": 2.89, "neighbours": 2, "J_meV": -70.1}, {"pair": "Cr–Cr", "distance_Å": 3.8, "neighbours": 2, "J_meV": 66.9}, {"pair": "Cr–Cr", "distance_Å": 4.51, "neighbours": 4, "J_meV": 12.7}, {"pair": "Cr–Cr", "distance_Å": 4.77, "neighbours": 4, "J_meV": -11.6}, {"pair": "Cr–Cr", "distance_Å": 5.9, "neighbours": 8, "J_meV": 12.0}, {"pair": "Cr–Cr", "distance_Å": 6.78, "neighbours": 2, "J_meV": -7.8}, {"pair": "Cr–Cr", "distance_Å": 6.78, "neighbours": 4, "J_meV": -3.7}, {"pair": "Cr–Cr", "distance_Å": 7.59, "neighbours": 2, "J_meV": -8.6}]}, "ground_state": {"method": "r²SCAN", "program": "dft", "energy_above_hull_meV_per_atom": 141, "magnetic_order": "ferromagnetic"}, "notes_on_the_results": {"notes": ["In this calculation it is a metal. The moment on Zr (0.35 μB) counts as induced, and not as a spin. Induced moments are by Hirshfeld's partitioning.", "All of one atom's couplings add up to: Cr +76.1 meV. The model fades them out between 12 and 24 Å, and each sum is of the faded ones, though the chief couplings are given whole.", "Cooled in UppASD, the model ends in a spiral or canted state, 110 meV per spin below this order. That gain is 74.0% of the cooled state's energy. In that state the Cr–Cr pairs at 2.89 Å that are parallel in this order have a mean cosine of −0.50, and the Cr–Cr pairs at 4.77 Å that are parallel in this order have a mean cosine of −0.50.", "In a classical Monte Carlo (UppASD) the cooled state orders at 572 K, against 1130 K in mean field. Since that state isn't the collinear order that was calculated, neither of its temperatures is given as a value. Couplings from small turns may not hold so far from the calculated order, so they suggest only that turning some spins would lower it.", "The response is on a k-mesh of 832 points, with a smearing of 0.1 eV.", "A metal's distant couplings converge slowly. In our test on 142 metals of up to 16 atoms, by the force theorem, a k-mesh 1.5 times as fine, with the couplings faded out by 36 Å, changed the mean-field temperature by a median 1%. It changed those stiffnesses and magnon speeds that we would give as values by a median 3%, and one in ten by over 14%, and it reversed the order's stability against small turns in 9 of the metals."]}, "run_times": {"this_property": ["r²SCAN single point (9 atoms, 112 k-points, spin-polarised, light settings): 9 s on 4 vCPUs (AMD EPYC).", "r²SCAN single point with exchange couplings (9 atoms, 832 k-points, spin-polarised): 7.8 min on 16 vCPUs (Intel Xeon).", "UppASD, classical Heisenberg Monte Carlo temperature scan with the model's ground state (3 spins and 1,749 couplings per cell, supercells of some thousands of spins): 4.5 min on 4 vCPUs (AMD EPYC).", "Together these used 2.4 vCPU-hours."]}}